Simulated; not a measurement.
{"formula": "HgCrPuO6", "space_group": "C2/c", "property": "orbital make-up of the electronic states", "method": {"name": "r²SCAN+U (U = 1 eV on Cr and 1 eV on Pu), with Löwdin's projections of the states", "program": "dft", "known_error": "We haven't tested it with a U on an f shell, and without a U another choice of orbitals often changes a share by 10 to 60% of itself, and typically moves a centre by 0.1 eV, or by 0.3 for an early metal's d and 0.7 for a metal's p."}, "notes": ["The DFT code projects the states on free atoms' orbitals, made orthogonal by Löwdin's method, and our own script averages over energy, so counts and shares are approximate.", "A shell's centre is the mean energy of the middle 80% of its filled states, over all its element's atoms, and its marks are the means around their 10% and 90% points. Its count includes its share of the bonds, so a formally empty shell has one too.", "What a shell has below the lowest energy that is counted, as in the 2s bands of N, O and F, is left out, so its count can be short.", "Energies are from the valence-band top, and states are counted down to −12 eV, or −17 for Hg 5d. A shell may have gaps between its marks, so its centre is a mean and needn't be a level. Weight in a distant band can pull a mark far out, and the centre too.", "The U lowers the filled states of the shell that it acts on and raises the empty ones, so these figures depend on its size.", "In reality the 5f states of Pu are much changed by spin–orbit coupling and by correlation, which are left out, so their figures are only a rough guide.", "The shares of the highest filled and the lowest empty state are means over any states that are degenerate with them. Those within 0.3 eV can differ, since a flatter band nearby can outweigh that state.", "The rest of the states lies in shells that aren't named, such as most elements' outer s, or in no orbital, as between the atoms. Most metals' empty p shells aren't projected on, so their neighbours' counts and shares take in part of that weight.", "The d shell of Pu is wide enough to take in part of the neighbours' states, so its weight in the filled states can be too high.", "These states are calculated without spin–orbit coupling, which would split Hg 5d.", "The remaining notes are on the crystal's structure and ground state.", "In our tests on oxides, the gap in r²SCAN with a U missed measured ones by 0.5 eV on average, and was about as often too wide as too narrow.", "r²SCAN+U can choose the wrong magnetic order, or give one to a crystal that really has none."], "caution": "The crystal's structure or ground state is in some doubt; see the notes after the results.", "values": {"filled_shells": {"Hg 5d": {"electrons_per_atom": 9.7, "centre_eV": -5.83, "lower_mark_eV": -7.1, "upper_mark_eV": -3.3}, "Cr 3d": {"electrons_per_atom": 4.0, "centre_eV": -2.69, "lower_mark_eV": -5.3, "upper_mark_eV": -0.5}, "Pu 6d": {"electrons_per_atom": 1.6, "centre_eV": -4.72, "lower_mark_eV": -6.3, "upper_mark_eV": -2.7}, "Pu 5f": {"electrons_per_atom": 4.7, "centre_eV": -2.92, "lower_mark_eV": -4.7, "upper_mark_eV": -1.4}, "O 2p": {"electrons_per_atom": 4.6, "centre_eV": -3.57, "lower_mark_eV": -5.8, "upper_mark_eV": -1.6}}, "shares_within_0.3_eV_of_the_valence_band_top_percent": {"O 2p": 42, "Cr 3d": 42, "Pu 5f": 9, "Hg 5d": 2, "Pu 6d": 1, "the rest": 5}, "shares_within_0.3_eV_of_the_conduction_band_bottom_percent": {"Pu 5f": 69, "O 2p": 23, "Cr 3d": 4, "the rest": 4}, "shares_of_the_highest_filled_state_percent": {"O 2p": 41, "Cr 3d": 39, "Pu 5f": 9, "Hg 5d": 3, "Pu 6d": 1, "the rest": 7}, "shares_of_the_lowest_empty_state_percent": {"Pu 5f": 67, "O 2p": 24, "Cr 3d": 4, "the rest": 5}, "other_spins_edge_below_the_valence_band_top_eV": 0.99, "other_spins_edge_above_the_conduction_band_bottom_eV": 0.64, "top_and_bottom_have_opposite_spins": false}, "structure": {"cell": {"a": 5.448, "b": 8.995, "c": 10.227, "beta": 93.2}, "sites": [["Hg", "4a", 0, 0, 0], ["Cr", "4e", 0, 0.2825, 0.25], ["Pu", "4e", 0, 0.6198, 0.25], ["O", "8f", 0.1177, 0.4548, 0.1487], ["O", "8f", 0.152, 0.1408, 0.137], ["O", "8f", 0.1745, 0.2309, 0.6524]], "relaxed_in": "r²SCAN+U (U = 1 eV on Cr and 1 eV on Pu)", "starting_structure": "a calculated one from the Alexandria database"}, "ground_state": {"method": "r²SCAN+U", "program": "dft", "energy_above_hull_meV_per_atom": 200, "magnetic_order": "ferromagnetic"}, "notes_on_the_results": {"notes": ["The remaining notes are on the crystal's structure and ground state.", "The crystal's relaxation began in space group P-31c with 18 atoms in the primitive cell, and didn't keep that symmetry.", "The ground state's moments on plutonium are the spins alone, without the orbital moments that spin–orbit coupling brings. The real moments on plutonium, and their order, may be quite different, or they may vanish.", "The electrons with a U may settle in several states, and this is the lowest that a search found in this cell."]}, "run_times": {"this_property": ["r²SCAN+U single point with density of states (36 atoms, 72 k-points, 420-point k-mesh for the density of states, spin-polarised): 8.7 min on 16 vCPUs (Intel Xeon)."]}}